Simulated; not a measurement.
{"formula": "Ba4SnBi4", "space_group": "P4_2/nmc", "property": "Bader charges", "method": {"name": "r²SCAN+rVV10, with Bader's analysis of the density", "program": "our DFT code", "known_error": "In our tests on over 100 crystals, our DFT code's and VASP's mean charges of an element differed by 0.01 e in the median, and by about 0.3 e at most, in perchlorates, where our DFT code's match a calculation with all the electrons."}, "notes": ["A Bader charge is not an oxidation state: in a salt it's usually smaller, and in an alloy it also counts how the atoms share the space.", "Our own script averages the atoms' charges, and gives any maximum of the density on a bond between two like atoms of a non-metal or metalloid to those atoms.", "Electrons between the atoms, as in an electride, count as an atom's unless the density has a maximum there.", "The values leave out spin–orbit coupling."], "caution": "The crystal's structure or ground state is in some doubt; see the notes after the results.", "structure": {"origin_choice": 2, "cell": {"a": 10.207, "c": 7.41}, "sites": [["Ba", "8g", 0.25, 0.0133, 0.5548], ["Sn", "2a", 0.75, 0.25, 0.75], ["Bi", "8g", 0.25, 0.5106, 0.0348]], "relaxed_in": "r²SCAN+rVV10", "starting_structure": "a calculated one from the Alexandria database"}, "values": {"mean_charges_e": {"Ba": 1.29, "Sn": 0.01, "Bi": -1.3}, "mean_basin_volumes_Å3": {"Ba": 32.1, "Sn": 27.2, "Bi": 57.6}}, "ground_state": {"method": "r²SCAN+rVV10", "program": "our DFT code", "energy_above_hull_meV_per_atom": 41, "magnetic_order": "none"}, "notes_on_the_results": {"notes": ["The remaining notes are on the crystal's structure and ground state.", "The ground state's bands, in r²SCAN+rVV10, touch or overlap only slightly, and that functional can close a real gap.", "Spin–orbit coupling takes the ground state's density of states at the Fermi level from 0.08 to 0.13 per eV per atom."]}, "run_times": {"this_property": ["Our DFT code, r²SCAN+rVV10 single point with Bader charges (18 atoms, 175 k-points): 27 s on 16 vCPUs (AMD EPYC)."]}}